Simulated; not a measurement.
{"step": "Si3H8* + Br* → SiH3SiH2SiH2* + HBr*", "face": "HfSi(210)", "about": "Part of a network of reactions for the thermal atomic layer deposition of HfSi on itself. The slab was cut from the crystal at rev-vdW-DF2's lattice (a = 6.878, b = 3.778, c = 5.234 Å), and is 6.0 Å thick, with its lowest 42% of atoms held and Si outermost. In rev-vdW-DF2 it had the lowest surface energy of 39 endings of 9 low-index faces that aren't polar, each in its smallest cell, at chemical potentials midway between those of the film's equilibria with its two neighbouring solids. In rev-vdW-DF2's tests of this slab with Cl, CO and an adatom, a finer k-mesh than the energies' moved an energy of adsorption by up to 0.004 eV (0.2%), a wider cell (where the site was the same) by 0.009 eV (0.5%), and more held layers by 0.07 eV (4.1%), where the percentages are of those energies' mean size.", "method": "Plane-wave PAW DFT in our DFT code. rev-vdW-DF2 made the structures and vibrations, from starts that learned potentials proposed, and r²SCAN+rVV10, optB88-vdW and RPBE are single points on those structures. optB88-vdW is close kin to rev-vdW-DF2, so their agreement shows little, and RPBE has no dispersion, so it binds large fragments too weakly. A star marks what is adsorbed. Each fragment is alone in its cell on a clean face, where a film that grows is crowded and rough. Energies are electronic, with no zero-point energy unless they say so. The slab is Hf24Si24, with its lowest 20 atoms held, in a cell of 1.07 nm² by 22.5 Å, with a dipole correction. Its k-mesh is 2×2 shifted for structures and 3×3 for energies, which are extrapolated from a Gaussian smearing of 0.2 eV. Each energy had a search for lower electronic states. rev-vdW-DF2's also tested for a magnet, and the other methods have spin only where it found one. Wavenumbers are with the slab held still, so by the reduced mass the stretch of a bond to one of its atoms is too low, by up to about half where that atom is much the lighter. Reactants and products are each at their lowest found, and apart, from runs that aren't among those timed here. For a metal complex that any cycle doses, a whole silane, H2, O2, O3 and N2O, that is only among the forms in which it lands from the gas. Atoms count as bonded within 1.22 times the sum of their covalent radii plus 0.1 Å, and hollows of different stacking aren't told apart.", "search": "The learned potential PET-MAD began 54 scans and 120 guesses with the bonds half made, and refined the lowest, which it also tried at 72 other places. Another learned potential climbed from 32 copies of the lowest tops. DFT tried 3 of the lowest paths, and a lower one may exist. Moves between sites and conformers are taken to be faster than the step. One calculator jumped between all these structures, which is the likely cause of any warning on its trajectory's energy. This is a second and harder search, whose top is given in place of the first one's.", "known_errors": ["Against 15 barriers of small molecules on Ru, Rh, Ir and NiAl, derived from measurements (three are those of functionals that match molecular beams, one of them RPBE), the mean absolute error was 0.41 eV (46% of the mean size) in rev-vdW-DF2, 0.50 (55%) in r²SCAN+rVV10, 0.35 (39%) in optB88-vdW and 0.16 (18%) in RPBE. On average rev-vdW-DF2 put the 7 from the gas 0.56 eV (77%) too low, the 5 splittings on the surface 0.29 eV (31%) too low and the 3 recombinations 0.28 eV (22%) too high. In rev-vdW-DF2, 29 differences between them of over 0.2 eV (0.87 on average) were 58% off, and 86% had the right sign. So rev-vdW-DF2 missed our pass mark (0.2 eV and 25%, with differences under 50% off and 85% right in sign). RPBE met it. Trends between faces are barely tested. No measured case had a halogen, a precursor or a large ligand, or was on Mo or a silicide.", "A random 162 steps were searched again on PET-MAD alone, about three times as hard and from another seed. In rev-vdW-DF2 its top was over 0.1 eV lower (about 14% of a typical barrier) in 24, and that much higher in 11. Only 10 of the lower ones were converged saddles that lead to the products, and those were at most 0.5 eV lower.", "As a test of the program alone, VASP made r²SCAN+rVV10 single points on the same structures for 1099 steps of smaller fragments without spin. Its barriers differed from our DFT code's by a mean 0.004 eV (0.6% of their mean size), and by at most 0.03."], "outcome": "The top is a saddle that was converged on DFT's forces, with a negative curvature along its mode. DFT relaxations from its two sides gave the structures before and after it. Those could stop at 0.05 eV/Å, so either may be a shelf and no true minimum.", "top_above_the_reactants_eV": {"rev-vdW-DF2": 2.19, "r²SCAN+rVV10": 2.32, "optB88-vdW": 2.23, "RPBE": 2.22, "range": "0.13 eV, 6% of their mean size (0.13 eV without RPBE)"}, "reaction_energy_eV": {"rev-vdW-DF2": 1.21, "r²SCAN+rVV10": 1.24, "optB88-vdW": 1.23, "RPBE": 1.12, "range": "0.12 eV, 10% of their mean size (0.03 eV without RPBE)", "signs": "agree"}, "rates": {"about": "By transition-state theory, at kT/h over the highest in free energy of the top and the two sides, with no tunnelling, diffusion or count of equivalent paths. Where two fragments meet, a constant is per site, and is to be multiplied by both coverages. The adsorbate's atoms vibrate harmonically on a rigid slab, with imaginary modes and those under 50 cm⁻¹ raised to that, which understates the entropy of what is loosely bound.", "°C": [200, 300, 400], "forward": {"rev-vdW-DF2_zero_point_change_to_the_top_eV": -0.13, "rev-vdW-DF2_prefactor_over_the_top_at_300_°C_per_s": "4.6e+12", "log10_rate_constant_per_s": {"rev-vdW-DF2": [-9.4, -5.5, -2.7], "r²SCAN+rVV10": [-10.7, -6.5, -3.6], "optB88-vdW": [-9.7, -5.8, -3.0], "RPBE": [-9.6, -5.7, -2.9], "range": [1.3, 1.0, 0.9], "range_without_RPBE": [1.3, 1.0, 0.9]}}, "backward": {"rev-vdW-DF2_zero_point_change_to_the_top_eV": -0.14, "rev-vdW-DF2_prefactor_over_the_top_at_300_°C_per_s": "3.0e+12", "log10_rate_constant_per_s": {"rev-vdW-DF2": [3.4, 5.0, 6.2], "r²SCAN+rVV10": [2.5, 4.2, 5.5], "optB88-vdW": [3.3, 4.9, 6.1], "RPBE": [2.3, 4.1, 5.4], "range": [1.1, 0.9, 0.8], "range_without_RPBE": [0.9, 0.8, 0.7]}}}, "in_rev-vdW-DF2": {"apart": {"Si3H8*": "Si to 2 Hf and 1 Si (×2); H to 1 Hf (×4); Si to 2 Hf", "Br*": "Br to 1 Hf", "HBr*": "Br to 1 Hf", "SiH3SiH2SiH2*": "Si to 1 Hf and 1 Si; H to 1 Hf (×3); Si to 2 Hf; Si to 2 Hf and 1 Si"}, "along_the_path": {"before": {"eV_against_the_top_on_the_structures_mesh": -1.66, "parting_Si8–H9_Å": 1.49, "forming_H9–Br12_Å": 2.93, "bonded": "Si to 2 Hf; H to 1 Hf (×4); Si to 1 Hf; Br to 1 Hf"}, "top": {"eV_against_the_top_on_the_structures_mesh": 0.0, "parting_Si8–H9_Å": 2.13, "forming_H9–Br12_Å": 1.71, "bonded": "Si to 2 Hf and 1 Si (×2); H to 1 Hf (×4); Si to 1 Hf; Br to 1 Hf"}, "after": {"eV_against_the_top_on_the_structures_mesh": -0.47, "parting_Si8–H9_Å": 3.83, "forming_H9–Br12_Å": 1.46, "bonded": "Si to 2 Hf and 1 Si (×2); H to 1 Hf (×4); Si to 1 Hf; Br to 1 Hf"}}, "at_the_top": {"bonds_to_the_slab_Å": {"Si1–Hf(s)": [2.77, 2.83], "Si1–Si(s)": [2.9], "H2–Hf(s)": [1.97], "H3–Hf(s)": [2.02], "Si5–Hf(s)": [3.06], "H6–Hf(s)": [2.09], "Si8–Si(s)": [2.76], "Si8–Hf(s)": [2.79, 3.11], "H10–Hf(s)": [1.99], "Br12–Hf(s)": [2.73]}, "own_bonds_Å": {"Si1–H2": 1.67, "Si1–H3": 1.64, "Si1–H4": 1.5, "Si1–Si5": 2.4, "Si5–H6": 1.59, "Si5–H7": 1.5, "Si5–Si8": 2.33, "Si8–H10": 1.58, "Si8–H11": 1.5, "H9–Br12": 1.71}, "bader_charge_e": -1.27, "bader_charges_e": {"Si1": 1.45, "Si5": 1.04, "Si8": 0.97, "Br12": -0.36}, "work_function_eV": {"clean": 4.4, "with_it": 4.5}, "d_band_centre_of_the_bonded_atoms_when_clean_eV": 1.41, "largest_move_of_a_slab_atom_Å": 0.2, "wavenumbers_cm-1": "840i 41 76 100 121 135 183 190 206 243 261 292 342 443 450 463 477 569 586 618 620 646 672 745 749 1116 1202 1211 1238 1337 1430 1462 1604 2083 2089 2100", "structure_Å": "Si1 0.00 0.00 1.64; H2 1.54 -0.43 1.15; H3 -1.55 0.55 1.58; H4 0.45 0.83 2.80; Si5 -0.25 -2.26 2.39; H6 1.03 -2.89 1.68; H7 0.18 -2.56 3.80; Si8 -1.79 -3.89 1.75; H9 -3.59 -3.08 2.53; H10 -3.09 -3.40 0.99; H11 -1.96 -5.03 2.70; Br12 -5.27 -2.76 2.41; Hf(s) 1.29 -0.30 -0.80; Hf(s) -1.69 1.08 -0.37; Si(s) 0.69 2.29 0.00; Hf(s) 0.59 -3.59 -0.24; Hf(s) -2.65 -3.82 -0.91; Si(s) -1.00 -5.86 -0.03; Hf(s) -5.66 -2.43 -0.27"}}, "run_times": ["a search for a fragment's poses with the learned potential PET-MAD (59 atoms): 2,598 s on 16 vCPUs (AMD EPYC 9755).", "a search for a step's saddles with the learned potential PET-MAD (60 atoms): 2,403 s on 16 vCPUs (AMD EPYC 9755).", "rev-vdW-DF2 search for a saddle and its ends in our DFT code, with the learned potential PET-MAD choosing the steps, 2 runs (60 atoms): 515 to 708 s each on 16 vCPUs (AMD EPYC 9755).", "rev-vdW-DF2 relaxation of a slab in our DFT code (48 atoms): 69 s on 16 vCPUs (Intel Xeon).", "rev-vdW-DF2 single point on a slab in our DFT code, with a search for lower electronic states, 3 runs (48 to 60 atoms): 25 to 372 s each on 16 vCPUs (AMD EPYC 9755, Intel Xeon).", "r²SCAN+rVV10 single point on a slab in our DFT code, with a search for lower electronic states, 2 runs (48 to 60 atoms): 90 to 173 s each on 16 vCPUs (AMD EPYC, AMD EPYC 9755).", "optB88-vdW single point on a slab in our DFT code, with a search for lower electronic states, 2 runs (48 to 60 atoms): 50 to 68 s each on 16 vCPUs (AMD EPYC, AMD EPYC 9755).", "RPBE single point on a slab in our DFT code, with a search for lower electronic states, 2 runs (48 to 60 atoms): 24 to 44 s each on 16 vCPUs (AMD EPYC, AMD EPYC 9755).", "searches for saddles and their ends with a learned potential, and not DFT (60 atoms): 32 s on one shared H100.", "rev-vdW-DF2 force constants of an adsorbate by finite differences in our DFT code, 2 runs (60 atoms): 666 to 821 s each on 16 vCPUs (AMD EPYC 9755)."]}